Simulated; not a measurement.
{"formula": "WRu7", "space_group": "P-6m2", "property": "thermal expansion", "method": {"name": "the quasi-harmonic approximation to first order (Grüneisen's relation), by finite displacements in r²SCAN", "program": "The DFT code for the forces and stresses, with our own scripts for the phonons and their sums", "known_error": "In our test of r²SCAN on 24 metals, mostly elements, the mean coefficient near 300 K was typically 10% from the measured one, and nine in ten were within 27%, while along an axis r²SCAN and PBEsol differed by up to 7 × 10⁻⁶/K in seven metals, and by 17 in a layered one."}, "notes": ["The phonons are frozen waves at 2 special wavevectors, in supercells of up to 16 atoms, with the crystal pulled and pushed by up to 0.8%.", "The modes and the stiffness are kept as at 0 K, so above 300 K a real crystal's coefficient usually rises further than these do.", "The full quasi-harmonic approximation, which lets the crystal soften as it swells and here, as a simplification, takes each frequency as a straight line in the strain, is no surer than the first order.", "In our test, a finer set of wavevectors typically moved the Grüneisen parameter of a group of modes by under 0.1, but by up to 0.4, and its mean frequency by up to 6%.", "The listed modes are at the volume of 0 K, and their Grüneisen parameters are for pressure from all sides. A single mode's is less sure than a group's, above all at a low frequency.", "In a metal the axes are much less sure than their mean.", "Left out are defects, melting and other changes of phase, and any anharmonicity beyond the modes' shift with strain.", "A mean coefficient is over the directions, and at one temperature unless a range is named. The bulk moduli are Reuss's bound. Those at 0 and 300 K are the static lattice's at those temperatures' volumes, so they have only the softening that comes from swelling. The modes are grouped by frequency, and their Grüneisen parameters are weighted by heat capacity. Those, the thermal pressures and any compliances are at the volume of 0 K with zero-point motion, and the mean coefficient is the thermal pressure over three times the modulus there.", "The values leave out spin–orbit coupling."], "values": {"mean_linear_expansion_at_300_K_1e-6_per_K": 6.1, "expansion_by_axis_at_300_K_1e-6_per_K": {"a": 4.9, "b": 4.9, "c": 8.4}, "thermal_pressure_by_axis_at_300_K_MPa_per_K": {"a": 5.4, "b": 5.4, "c": 7.4}, "compliances_at_0_K_per_TPa": {"S11 + S12": 1.48, "S13": -0.42, "S33": 1.76}, "mean_linear_expansion_by_temperature_1e-6_per_K": {"100 K": 3.6, "200 K": 5.5, "300 K": 6.1, "400 K": 6.3, "500 K": 6.4, "700 K": 6.6, "1000 K": 6.7, "1300 K": 6.8}, "mean_linear_expansion_from_300_to_1000_K_1e-6_per_K": 6.5, "fully_quasi_harmonic_expansion_at_300_K_1e-6_per_K": 6.3, "electrons_part_of_expansion_1e-6_per_K": 0.1, "mean_gruneisen_parameter_at_300_K": 2.11, "mean_frequency_by_third_of_the_modes_cm-1": {"lowest": 144, "middle": 192, "highest": 237}, "gruneisen_parameter_by_third_of_the_modes": {"lowest": 2.0, "middle": 2.2, "highest": 2.2}, "part_of_mean_expansion_by_third_of_the_modes_1e-6_per_K": {"lowest": 1.9, "middle": 2.1, "highest": 2.0}, "thermal_pressure_at_300_K_MPa_per_K": 6.0, "zero_point_swelling_percent_of_volume": 0.27, "volume_at_300_K_Å3_per_atom": 13.86, "density_at_300_K_g_per_cm3": 13.35, "static_bulk_modulus_GPa": 334, "bulk_modulus_at_0_K_GPa": 330, "bulk_modulus_at_300_K_GPa": 325, "heat_capacity_at_constant_pressure_at_300_K_J_per_K_mol_atoms": 24.0, "specific_heat_at_300_K_J_per_g_K": 0.215, "electrons_part_of_heat_capacity_J_per_K_mol_atoms": 0.5, "calculated_wavevectors": [{"at": "M", "percent_of_zone": 50.0, "modes_as_cm-1_and_gruneisen_parameter": [[107, 2.0], [108, 1.7], [119, 1.7], [125, 1.6], [152, 2.2], [158, 2.0], [166, 2.0], [176, 2.24], [178, 2.72], [181, 2.64], [181, 2.83], [187, 2.32], [196, 2.42], [199, 2.07], [206, 2.25], [208, 2.03], [210, 2.75], [211, 1.94], [223, 2.87], [226, 2.06], [232, 2.22], [237, 2.14], [239, 2.0], [246, 2.07]]}, {"at": "L", "percent_of_zone": 50.0, "modes_as_cm-1_and_gruneisen_parameter": [[133, 1.9], [135, 1.9], [141, 1.9], [147, 2.4], [158, 2.1], [159, 2.0], [163, 2.2], [167, 2.0], [174, 1.68], [176, 1.66], [180, 1.54], [181, 2.01], [192, 2.1], [220, 2.02], [220, 1.96], [225, 1.94], [231, 2.34], [233, 2.54], [237, 2.28], [237, 2.51], [247, 2.19], [250, 2.31], [252, 2.2], [257, 2.12]]}]}, "structure": {"cell": {"a": 5.44, "c": 4.299}, "sites": [["W", "1a", 0, 0, 0], ["Ru", "1d", "1/3", "2/3", 0.5], ["Ru", "3j", 0.4966, 0.5034, 0], ["Ru", "3k", 0.8309, 0.1691, 0.5]], "relaxed_in": "r²SCAN", "starting_structure": "an ordered model of a disordered alloy, made by putting other elements into a structure from the Materials Project or the Crystallography Open Database and relaxing it with the learned potential PET-OMat"}, "ground_state": {"method": "r²SCAN", "program": "dft", "energy_above_hull_meV_per_atom": 0, "magnetic_order": "none"}, "notes_on_the_results": {"notes": ["The wavevectors were chosen by the learned potentials PET-OMAD and PET-MAD, which give 6.1 and 8.0 × 10⁻⁶/K for the mean coefficient, on structures that the potentials relaxed and DFT didn't. In our tests such a set typically missed a denser one's mean coefficient by 1%, and one time in ten by 4%, and an axis by three times as much.", "No mode at these wavevectors has a negative Grüneisen parameter.", "In DFT the crystal has no imaginary mode at the wavevectors that were calculated for these numbers, near the volume that zero-point motion gives it. The electrons are smeared by 0.25 eV, which can hide an instability that comes from states near the Fermi level. The crystal is stable throughout the zone in the learned potentials PET-OMAD, PET-MAD and PET-OMat, on structures that the potentials relaxed and DFT didn't.", "A separate calculation of its harmonic spectrum, by frozen waves, found no imaginary mode at its own wavevectors."]}, "run_times": {"this_property": ["The learned potential PET-OMAD, relaxation, and quasi-harmonic phonons in supercells (8-atom unit cell): 87 s on 4 vCPUs (AMD EPYC).", "The learned potential PET-MAD, relaxation, and quasi-harmonic phonons in supercells (8-atom unit cell): 2.5 min on 4 vCPUs (AMD EPYC).", "The learned potential PET-OMat, relaxation, and quasi-harmonic phonons in supercells (8-atom unit cell): 89 s on 4 vCPUs (AMD EPYC).", "r²SCAN single point, 14 runs (8 atoms, 972 k-points): from 23 s to 35 s (both of those: 529 eV cutoff) on 4 vCPUs (AMD EPYC), summing to 6.9 min.", "r²SCAN single point, 60 runs (16 atoms): from 18 s (120 k-points, 529 eV cutoff) to 31 s (140 k-points) on 16 vCPUs (AMD EPYC), summing to 24 min.", "Together these used 7.1 vCPU-hours."]}}